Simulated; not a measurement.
{"material": "amorphous SiO₂/largely crystalline HfO₂ with an oxide layer of 50% Ba and 50% La, at 3.6×10¹⁴ cations/cm²", "family": "thinner and thicker dipole layers between amorphous silica and largely crystalline hafnia", "design": {"dopant": "La", "codopant": "Ba", "share": 50, "cations": 4}, "added_cations_1e14_per_cm2": {"Ba": 1.81, "La": 1.81}, "method": "Learned potentials made this structure. NEP89 quenched the two films, and PET-MAD relaxed them, and then, with every mass set to 25 u, melted the middle of the stack at 5000 K, held it at 3200 K for 4.5 ps, cooled it to 1400 K in 9 ps and then to 100 K, and relaxed it. r²SCAN at 500 eV (PAW, Γ point, dipole correction) then relaxed it for up to 12 steps, towards 0.12 eV/Å. Atoms tagged 0 stayed where the potentials put them, and those tagged 2 moved as one body. The undoped stacks' and crystalline oxides' values were calculated beforehand in the DFT code, with the same PAW files. A threshold shift is the vacuum step of a blank, which is the same stack with a layer of HfO₂, less this stack's. The blank's layer has as many cations as this one. What HSE06 adds to the blank is taken from a blank with eight. No cell was tested for whether bonds still join the silica to the hafnia.", "check_against_measurements": "At this dose the method failed its check. With La, Al and Y, mean shifts from the blank were 0.165 V off, where predicting no shift gives 0.166, though the three came out in the measured order. From the stack with no layer, which wasn't the check's zero, they were 0.05 V off. The measured values were interpolated or scaled from other doses, and the other elements and quantities are unchecked at this one. No measured shift was compared for Ba. Measured with La alone, in other stacks: −55 mV for each 10¹⁴/cm² (Suarez-Segovia et al., IEEE Electron Device Letters), and −0.35 V from a cap of unknown dose (Sato et al., VLSI Symposium 2008).", "limits": "There is no silicon channel, gate metal or fixed charge, and the layer was put at the interface by hand. The potentials have no explicit long-range electrostatics. PET-MAD's energies favour large dipoles more than r²SCAN's do, so it probably exaggerates differences between layers. The slab's free faces can set its gap. The melt's height is fixed by an assumed volume for each oxide, which the added thickness mostly repeats.", "note": "This is one small glass. Its step scatters from glass to glass by 0.6 to 1.2 V, depending on the layer, so only the mean of many is a prediction. A state's shares are as the DFT code divides it among the atoms, and another division would give other shares.", "zero_of_the_shifts": "The blank only adds HfO₂ to HfO₂, which should shift nothing, yet its vacuum step lies 0.21 ± 0.05 V from that of the stack with no layer, for an unknown cause. So the zero of these shifts is unsure by about that much, and those from the blank were mostly more negative than the measured ones.", "threshold_shift_of_all_cells_V": {"mean": -0.642, "standard_error": 0.069, "cells": 128, "mean_from_the_stack_with_no_layer": -0.429}, "r2SCAN": {"vacuum_step_hafnia_less_silica_eV": -0.873, "slab_gap_eV": 4.017, "highest_filled_state_shares": {"Si": 0.0, "O": 0.92, "Hf": 0.05, "Ba": 0.03, "La": 0.0}, "lowest_empty_state_shares": {"Si": 0.02, "O": 0.49, "Hf": 0.38, "Ba": 0.01, "La": 0.09}, "threshold_shift_V": -0.308, "largest_force_left_eV_per_angstrom": 0.092, "dopants": {"Ba": {"effective_coordination_number": 5.8, "oxygen_bond_angstrom": 2.729, "share_of_its_oxygens_on_Si": 0.45, "share_of_its_oxygens_on_Hf": 0.64}, "La": {"effective_coordination_number": 4.52, "oxygen_bond_angstrom": 2.356, "share_of_its_oxygens_on_Si": 0.7, "share_of_its_oxygens_on_Hf": 0.4}}, "Si_O_Si_bridges": 44, "oxygens_on_one_Si": 8, "O_O_bonds": 0}, "structure_from_the_learned_potentials": {"cell_angstrom": [10.5, 10.5, 28.0], "elements": "Si O O O O O O O O O Si Si O Si O O O O O Si O O Si Si Si O O Si O O O O O Si Si Si Si O O O Si O Si O O Si O Si O O O O O O O Si Si O O Si O Si Si O O Si O O O O O Si Hf Hf O Hf Hf O O O Hf O Hf O O O O O O O O O O O Hf Hf O O O O O O O O O O O Hf O O O Hf O Hf Hf O Hf O O Hf O Hf Hf O O Hf O O Hf O O Hf Hf O Hf O O O Hf O Hf O O Hf O Ba O O O O La Ba La", "tags": "010010000000111110100001100110100011110101010110101010110010011000011110111212122212222222211122112221121221121212111212122211122111212111121221111111111", "positions_angstrom": [[1.001, 0.464, 6.249], [0.551, 9.022, 9.915], [0.733, 9.462, 5.622], [10.414, 1.648, 5.908], [3.402, 9.926, 12.724], [9.079, 9.995, 8.586], [3.467, 5.588, 7.461], [7.79, 6.24, 5.261], [2.524, 7.428, 5.636], [0.857, 7.606, 7.574], [3.625, 1.691, 6.713], [9.263, 5.832, 5.844], [9.697, 1.803, 12.596], [4.756, 10.124, 11.876], [5.315, 1.142, 12.247], [8.344, 4.472, 12.49], [6.853, 6.44, 11.718], [1.061, 4.887, 7.811], [0.889, 9.869, 13.126], [0.24, 6.236, 8.204], [2.949, 3.075, 7.199], [9.174, 3.035, 7.941], [0.988, 7.881, 5.972], [7.189, 4.828, 11.444], [2.158, 3.881, 11.16], [4.939, 6.402, 5.313], [7.831, 2.153, 5.883], [9.87, 2.171, 11.026], [0.33, 6.447, 9.819], [4.55, 7.909, 7.393], [5.044, 2.16, 9.868], [6.599, 3.22, 7.941], [0.977, 0.293, 7.855], [2.572, 4.368, 8.074], [4.897, 2.54, 11.437], [0.072, 10.318, 9.119], [0.505, 7.729, 10.873], [7.529, 8.889, 10.409], [10.41, 6.859, 5.251], [5.68, 8.79, 12.118], [3.802, 6.824, 6.428], [8.454, 2.462, 10.228], [9.294, 2.764, 6.317], [7.558, 4.716, 9.827], [5.089, 1.95, 6.045], [6.416, 7.823, 10.999], [2.745, 4.188, 9.668], [7.906, 3.385, 8.918], [0.598, 3.302, 11.046], [3.947, 0.714, 7.946], [10.311, 0.607, 15.253], [9.305, 6.053, 7.468], [0.095, 0.982, 10.213], [6.349, 5.993, 7.423], [5.869, 3.811, 11.755], [1.611, 7.766, 15.673], [7.565, 9.588, 8.917], [6.233, 4.165, 5.486], [1.959, 7.854, 11.675], [6.339, 5.727, 5.816], [6.504, 0.295, 8.691], [4.993, 0.698, 9.159], [2.136, 8.89, 12.915], [2.498, 0.951, 5.801], [7.126, 8.416, 7.898], [6.422, 2.822, 6.354], [9.533, 4.225, 5.591], [1.999, 4.995, 12.271], [5.564, 7.317, 9.712], [3.292, 2.785, 11.76], [4.474, 10.14, 10.272], [5.906, 7.376, 8.128], [1.757, 2.84, 18.56], [8.768, 2.729, 18.636], [0.275, 6.923, 15.327], [8.789, 7.015, 22.32], [5.346, 8.048, 18.624], [1.785, 8.27, 20.736], [3.404, 9.442, 19.012], [1.788, 0.295, 20.93], [3.538, 9.682, 21.22], [5.288, 8.27, 20.738], [6.991, 5.45, 17.576], [0.041, 5.866, 22.744], [3.538, 3.059, 22.691], [8.788, 5.543, 20.934], [0.038, 8.305, 22.692], [5.286, 3.019, 20.734], [7.034, 3.058, 22.69], [7.037, 8.308, 22.695], [3.539, 0.619, 22.744], [9.922, 7.505, 12.034], [5.216, 1.414, 17.017], [8.609, 6.528, 16.959], [3.538, 4.43, 21.219], [0.038, 9.68, 21.222], [10.341, 4.194, 15.105], [8.52, 4.03, 17.05], [0.039, 3.057, 22.689], [7.037, 0.618, 22.749], [1.788, 3.02, 20.734], [7.062, 9.369, 19.008], [3.535, 1.672, 18.923], [3.539, 5.868, 22.747], [3.54, 6.864, 18.971], [8.787, 8.27, 20.738], [5.29, 0.294, 20.93], [10.458, 0.224, 17.263], [3.555, 4.157, 19.111], [5.287, 5.544, 20.931], [5.197, 9.404, 17.149], [7.038, 9.681, 21.224], [0.188, 6.833, 18.365], [1.79, 7.015, 22.318], [5.32, 2.752, 18.628], [7.018, 4.159, 19.136], [6.99, 0.142, 17.192], [8.787, 0.294, 20.935], [0.093, 1.634, 18.769], [5.289, 1.766, 22.318], [7.088, 6.881, 18.976], [8.788, 1.766, 22.319], [5.287, 7.016, 22.32], [7.036, 5.869, 22.744], [1.878, 4.314, 17.13], [3.633, 0.29, 17.497], [6.987, 1.635, 18.82], [0.039, 0.618, 22.745], [1.789, 1.767, 22.318], [10.46, 4.145, 18.889], [1.465, 9.079, 16.716], [1.794, 7.985, 18.628], [7.036, 4.431, 21.219], [0.118, 9.365, 19.026], [0.039, 4.431, 21.219], [1.902, 1.264, 16.965], [5.354, 6.624, 17.12], [8.852, 9.304, 17.047], [8.863, 7.969, 18.535], [1.791, 5.545, 20.928], [10.301, 5.197, 16.871], [3.534, 8.309, 22.69], [8.787, 3.02, 20.736], [3.661, 5.418, 17.531], [5.306, 4.151, 17.126], [8.881, 9.106, 14.227], [8.745, 1.366, 17.135], [2.427, 8.102, 14.319], [2.49, 6.894, 16.705], [7.193, 0.19, 15.25], [1.136, 1.473, 13.888], [8.078, 2.523, 14.685], [10.433, 5.435, 13.159]]}, "structure_after_r2SCAN": {"cell_angstrom": [10.5, 10.5, 28.0], "elements": "Si O O O O O O O O O Si Si O Si O O O O O Si O O Si Si Si O O Si O O O O O Si Si Si Si O O O Si O Si O O Si O Si O O O O O O O Si Si O O Si O Si Si O O Si O O O O O Si Hf Hf O Hf Hf O O O Hf O Hf O O O O O O O O O O O Hf Hf O O O O O O O O O O O Hf O O O Hf O Hf Hf O Hf O O Hf O Hf Hf O O Hf O O Hf O O Hf Hf O Hf O O O Hf O Hf O O Hf O Ba O O O O La Ba La", "tags": "010010000000111110100001100110100011110101010110101010110010011000011110111212122212222222211122112221121221121212111212122211122111212111121221111111111", "positions_angstrom": [[1.001, 0.464, 6.249], [0.533, 9.004, 9.85], [0.733, 9.462, 5.622], [10.414, 1.648, 5.908], [3.464, 9.885, 12.774], [9.079, 9.995, 8.586], [3.467, 5.588, 7.461], [7.79, 6.24, 5.261], [2.524, 7.428, 5.636], [0.857, 7.606, 7.574], [3.625, 1.691, 6.713], [9.263, 5.832, 5.844], [9.574, 1.739, 12.501], [4.782, 10.134, 11.907], [5.323, 1.175, 12.242], [8.198, 4.39, 12.454], [6.829, 6.443, 11.704], [1.061, 4.887, 7.811], [0.913, 9.942, 12.941], [0.24, 6.236, 8.204], [2.949, 3.075, 7.199], [9.174, 3.035, 7.941], [0.988, 7.881, 5.972], [7.088, 4.825, 11.407], [2.13, 3.845, 11.137], [4.939, 6.402, 5.313], [7.831, 2.153, 5.883], [9.838, 2.138, 10.98], [0.355, 6.42, 9.806], [4.55, 7.909, 7.393], [5.03, 2.159, 9.846], [6.599, 3.22, 7.941], [0.977, 0.293, 7.855], [2.572, 4.368, 8.074], [4.836, 2.537, 11.405], [0.07, 10.318, 9.102], [0.568, 7.727, 10.812], [7.541, 8.876, 10.403], [10.41, 6.859, 5.251], [5.726, 8.808, 12.114], [3.802, 6.824, 6.428], [8.418, 2.436, 10.192], [9.294, 2.764, 6.317], [7.527, 4.715, 9.813], [5.089, 1.95, 6.045], [6.403, 7.83, 10.986], [2.737, 4.156, 9.659], [7.906, 3.385, 8.918], [0.543, 3.307, 11.04], [3.947, 0.714, 7.946], [9.966, 0.369, 14.966], [9.305, 6.053, 7.468], [0.114, 1.002, 10.16], [6.349, 5.993, 7.423], [5.744, 3.856, 11.704], [1.376, 7.516, 15.345], [7.565, 9.588, 8.917], [6.233, 4.165, 5.486], [2.042, 7.918, 11.512], [6.339, 5.727, 5.816], [6.504, 0.295, 8.691], [4.99, 0.689, 9.163], [2.123, 8.933, 12.784], [2.498, 0.951, 5.801], [7.126, 8.416, 7.898], [6.422, 2.822, 6.354], [9.533, 4.225, 5.591], [1.996, 4.987, 12.215], [5.55, 7.326, 9.706], [3.234, 2.73, 11.727], [4.487, 10.149, 10.299], [5.906, 7.376, 8.128], [1.471, 2.491, 18.147], [8.428, 2.38, 18.226], [0.05, 6.675, 14.978], [8.476, 6.642, 21.895], [5.038, 7.691, 18.201], [1.473, 7.896, 20.311], [3.105, 9.071, 18.597], [1.476, -0.079, 20.506], [3.225, 9.308, 20.795], [4.975, 7.896, 20.313], [6.691, 5.105, 17.154], [-0.272, 5.492, 22.319], [3.225, 2.685, 22.266], [8.476, 5.169, 20.509], [-0.275, 7.932, 22.268], [4.974, 2.646, 20.31], [6.721, 2.684, 22.265], [6.725, 7.934, 22.27], [3.227, 0.245, 22.319], [9.992, 7.471, 11.967], [4.858, 1.06, 16.583], [8.331, 6.17, 16.562], [3.226, 4.057, 20.795], [-0.275, 9.307, 20.797], [10.234, 3.827, 14.784], [8.235, 3.678, 16.627], [-0.274, 2.684, 22.264], [6.724, 0.245, 22.324], [1.476, 2.647, 20.31], [6.756, 8.998, 18.569], [3.199, 1.282, 18.504], [3.226, 5.494, 22.322], [3.25, 6.478, 18.601], [8.474, 7.896, 20.313], [4.977, -0.079, 20.505], [10.11, -0.128, 16.909], [3.26, 3.777, 18.689], [4.974, 5.171, 20.506], [4.866, 9.048, 16.728], [6.725, 9.307, 20.799], [-0.102, 6.48, 17.97], [1.477, 6.641, 21.893], [4.986, 2.386, 18.195], [6.712, 3.793, 18.702], [6.647, -0.202, 16.758], [8.474, -0.08, 20.51], [-0.196, 1.303, 18.355], [4.976, 1.392, 21.893], [6.782, 6.513, 18.558], [8.475, 1.392, 21.895], [4.975, 6.642, 21.895], [6.724, 5.495, 22.319], [1.606, 3.988, 16.744], [3.297, -0.083, 17.064], [6.633, 1.275, 18.403], [-0.274, 0.244, 22.32], [1.476, 1.394, 21.893], [10.152, 3.799, 18.466], [1.19, 8.802, 16.4], [1.51, 7.619, 18.252], [6.724, 4.058, 20.794], [-0.217, 8.995, 18.635], [-0.274, 4.058, 20.794], [1.618, 1.003, 16.474], [5.055, 6.282, 16.705], [8.551, 8.952, 16.618], [8.55, 7.621, 18.111], [1.478, 5.172, 20.503], [10.016, 4.849, 16.548], [3.221, 7.935, 22.265], [8.474, 2.646, 20.311], [3.375, 5.076, 17.133], [5.004, 3.798, 16.701], [8.714, 8.993, 13.761], [8.397, 0.992, 16.798], [2.27, 7.975, 14.099], [2.227, 6.6, 16.356], [6.867, -0.086, 14.839], [0.954, 1.547, 14.016], [7.764, 2.276, 14.32], [10.331, 5.291, 12.938]]}, "run_times": ["melt and quench of 2 cells with the learned potential PET-MAD, 64 runs (153 atoms): 1,863 to 4,908 s each on 4 vCPUs (AMD EPYC, Intel Xeon).", "r²SCAN relaxation, 128 runs (153 atoms): 119 to 816 s each on 16 vCPUs (AMD EPYC, Intel Xeon).", "HSE06 single point, 4 runs (153 atoms): 329 to 444 s each on 16 vCPUs (AMD EPYC)."]}